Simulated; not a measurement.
{"formula": "BiPdF6", "space_group": "Fm-3m", "property": "optical response and colour of a metal", "method": {"name": "r²SCAN", "program": "dft", "known_error": "In our tests on 21 metals, its reflectance near 633 nm missed the measured one by 4 percentage points in the median, but by 19 to 28 in copper, TiN and AuAl₂, and in an earlier test by 38 in VN."}, "notes": ["The spectrum is that of independent particles, without local fields or spin–orbit coupling. The free electrons' damping isn't calculated, but taken as 0.1 eV. The transitions between bands are smeared by 0.1 eV, and their lifetimes, which would smooth peaks and dips, are left out.", "A reflectance is a flat surface's at normal incidence, and the colour is that of its mirror reflection in daylight. They and ε are means over polarisations. The film is free-standing and has that mean ε, and the sunlight is AM1.5G. The sphere is far smaller than the wavelength, and a value for a range is a mean over photon energy. The dip is the lowest clear local minimum from 390 to 750 nm, and its place is only rough.", "These are the figures of the magnetic order that is given, and can change much with that order. The plasma energy and colour can be far off if the moments are false. Its magnetic order, with its orbitals, has less symmetry than the structure, and so adds to any difference between polarisations. Domains, or warmth, would average that part out.", "The lowest plasmon is taken as the first energy at which ε₁ rises through zero with an ε₂ under 2, or under 5 if that zero is sharp. The strongest peak of energy loss can lie far higher.", "The remaining notes are on the crystal's structure and ground state.", "Without a U, r²SCAN can turn an insulating oxide or halide with moments into a metal.", "r²SCAN can give a metal moments that are too large, or that the real one lacks, and can choose the wrong order."], "caution": "The crystal's structure or ground state is in some doubt; see the notes after the results.", "values": {"unscreened_plasma_energy_of_free_electrons_eV": 1.94, "lowest_plasmon_eV": 1.57, "interband_onset_eV": null, "width_of_clear_window_above_plasmon_eV": 0.6, "reflectance_percent": {"450 nm": 16, "550 nm": 10, "633 nm": 5, "650 nm": 4}, "permittivity_at_633_nm": {"ε1": 2.4, "ε2": 0.36}, "dip_in_reflectance": {"wavelength_nm": 720, "reflectance_percent": 1}, "interband_ε2": {"0.5 eV": 11, "0.75 eV": 7.3, "1 eV": 5.1, "1.25 eV": 1.9, "1.5 eV": 0.32, "2 eV": 0.4, "3 eV": 3.9, "5 eV": 0.88}, "colour_CIELAB": {"L*": 37, "a*": -3, "b*": -18, "C*": 18}, "sunlight_absorbed_by_an_opaque_piece_percent": 70, "daylight_through_a_10_nm_film_percent": 87, "width_of_hyperbolic_range_eV": null, "absorption_of_a_small_sphere_in_water_um2_per_um3": {"400 to 700 nm": 10, "700 to 1350 nm": 23}, "mean_interband_ε2_from_800_to_2500_nm": 4.7}, "structure": {"cell": {"a": 8.494}, "sites": [["Bi", "4a", 0, 0, 0], ["Pd", "4b", 0.5, 0.5, 0.5], ["F", "24e", 0.2604, 0, 0]], "relaxed_in": "r²SCAN", "starting_structure": "a calculated one from the Alexandria database"}, "ground_state": {"method": "r²SCAN", "program": "dft", "energy_above_hull_meV_per_atom": 95, "magnetic_order": "ferromagnetic"}, "notes_on_the_results": {"notes": ["The free electrons' plasma energy is 1.94 eV (2.1 along a, 1.9 at 45° from c and 1.9 at 45° from b). With the transitions between bands, the lowest plasmon lies at 1.57 eV, where the mean ε₁ rises through zero and ε₂, with the free electrons' part, is 0.20.", "Up to 8 eV, the mean ε₂ of the transitions between bands has local peaks of 3.9 at 3.0 eV and 2.1 at 6.0 eV. It is already over 1 at 0.3 eV, the lowest energy that is looked at, so no onset is given. But it falls under 1 higher up. Counting only energies below 5 eV, it stays there longest from 3.97 eV, and that stretch ends at 5.09 eV. It stays under 1 from the plasmon up to 2.17 eV, which is a clear window of 0.60 eV.", "At 633 nm, depending on the polarisation, the reflectance runs from 3 to 8%, a contrast of 4 points by the unrounded values.", "Between 0.5 and 5 eV, a small sphere of it in water absorbs with its most prominent peak at 1.22 eV, where its cross-section for each volume is 64 μm² per μm³ and ε is −3.2 + 1.1i for the polarisation that absorbs most. The sphere's plasmon needs ε₁ near −3.5 and a small ε₂.", "From 1.51 eV to 1.58 eV the crystal is hyperbolic: ε₁ is negative for one polarisation and positive for another, and in both larger in size than ε₂. The loss matters least at 1.52 eV, where ε is −0.88 + 0.43i at 45° from b and 0.30 + 0.14i along a. Its lower end is set by the positive ε₁, and just beyond it ε is 0.13 + 0.16i along a. Its upper end is set by the negative ε₁, and just beyond it ε is −0.13 + 0.19i at 45° from c.", "The order of its spins splits polarisations that the structure makes alike, so its contrast between polarisations and any hyperbolic range may owe something to that order, and aren't given as values.", "The remaining notes are on the crystal's structure and ground state.", "A distortion to a lower symmetry strains the crystal by up to 0.4% and shifts atoms by up to 0.02 Å, which is averaged out in the structure that is given."]}, "run_times": {"this_property": ["r²SCAN single point with independent-particle optics (8 atoms, 600 k-points, 89 bands, k·p interpolation between the k-points, spin-polarised): 87 s on 4 vCPUs (AMD EPYC)."]}}